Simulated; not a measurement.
{"formula": "CaRu4Si2", "space_group": "Cmmm", "property": "relaxed structure and formation energy", "method": {"name": "r²SCAN", "program": "dft", "known_error": "On alloys and other crystals with few anions or none in our tests, it missed measured formation enthalpies by 0.05 eV per atom and volumes by 1.5% on average. Its competing phases and elements may have used any of our builds. Put on one zero, their energies agreed within 0.13 meV per atom in nine of ten, but about one magnetic run in fifty ended in another state."}, "notes": ["A learned potential took the relaxation's first steps, and DFT finished it. No distortion of lower symmetry was looked for, except any that an order of spins or orbitals brings, so the crystal may be unstable against one.", "The hull is built from a list of measured and predicted phases of these elements, in the same method. Most of those were relaxed by a learned potential and then loosely by DFT, which in a few left the potential's cell as it was.", "In our tests the cohesive energies of 22 transition metals missed by 0.4 eV per atom on average, and a compound carries its elements' errors in proportion.", "The states at the Fermi level are averaged over about 0.1 eV.", "A label such as Ru1 counts that element's sites, in the structure's order.", "The formation energy is relative to fcc Ca, hcp Ru and diamond Si.", "Our list of phases has no other structure of this formula, so none was compared."], "structure": {"cell": {"a": 3.97, "b": 13.975, "c": 3.946}, "sites": [["Ca", "2a", 0, 0, 0], ["Ru", "4i", 0, 0.3082, 0], ["Ru", "4j", 0, 0.1883, 0.5], ["Si", "4j", 0, 0.4121, 0.5]], "relaxed_in": "r²SCAN", "before_relaxation": {"source": "a calculated one from the Alexandria database", "space_group": "Cmmm", "cell": {"a": 3.991, "b": 14.083, "c": 3.968}, "sites": [["Ca", "2a", 0, 0, 0], ["Ru", "4i", 0, 0.3089, 0], ["Ru", "4j", 0, 0.1874, 0.5], ["Si", "4j", 0, 0.413, 0.5]]}}, "values": {"formation_energy_eV_per_atom": -0.489, "energy_above_hull_meV_per_atom": 72, "cohesive_energy_eV_per_atom": 5.72, "band_gap_eV": 0.0, "states_at_fermi_level_per_eV_per_atom": 0.31, "unenhanced_sommerfeld_coefficient_mJ_per_K2_per_mol_of_atoms": 0.73, "density_g_per_cm3": 7.59, "volume_Å3_per_atom": 15.64, "magnetic_order": "none", "dimensions_of_bonding": 3, "is_polar": false, "nearest_neighbours_Å": {"Ru–Si": 2.43, "Ca–Si": 3.06}, "neighbours": {"Ca": "8 Si at 3.06 Å and 8 Ru (4 at 3.29 and 4 at 3.34 Å)", "Ru1": "2 Si at 2.45 Å, 8 Ru (2 at 2.57, 2 at 2.59 and 4 at 2.80 Å) and 2 Ca at 3.34 Å", "Ru2": "2 Si at 2.43 Å, 8 Ru (2 at 2.59, 2 at 2.63 and 4 at 2.80 Å) and 2 Ca at 3.29 Å [1 more Si at 3.13 Å]", "Si": "4 Ru (2 at 2.43 and 2 at 2.45 Å), 1 Si at 2.46 Å and 4 Ca at 3.06 Å"}, "shortest_distances_of_other_pairs_Å": {"Ca–Ca": 3.95}, "lowest_mixture_of_other_formulas": [{"formula": "CaRu2Si2", "space_group": "I4/mmm", "share_of_atoms": 0.714, "formation_energy_eV_per_atom": -0.786, "structure_is_by_analogy": true}, {"formula": "Ru", "share_of_atoms": 0.286}], "energy_above_that_mixture_meV_per_atom": 72}, "notes_on_the_results": {"notes": ["No lower state came from starting with parallel spins."]}, "run_times": {"relaxation_and_ground_state": ["The learned potential PET-MAD, first guess at the structure, which DFT may not use (7 atoms): 12 s on 4 vCPUs (AMD EPYC).", "r²SCAN single point, 5 runs (7 atoms): from 10 s (120 k-points, spin-polarised) to 16 s (280 k-points, spin-polarised, light settings) on 4 vCPUs (Intel Xeon), summing to 64 s.", "r²SCAN relaxation (7 atoms, 336 k-points, 6 steps): 19 s on 4 vCPUs (Intel Xeon).", "r²SCAN single point with band energies (7 atoms, 400 k-points, bands at 351 k-points): 9 s on 16 vCPUs (AMD EPYC).", "Together these used 8.7 vCPU-minutes."]}}